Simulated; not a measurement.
{"formula": "CaH2", "space_group": "P6_3/mmc", "property": "refractive index and optical absorption", "method": {"name": "r²SCAN by independent particles, moved to HSE06's gap, without excitons, local fields, phonons or spin–orbit coupling", "program": "dft", "known_error": "In our tests on 54 crystals with direct gaps over 1.2 eV, it missed the refractive index measured below the gap by 3% on average, while Abbe numbers were about a quarter too high, and absorption near the edge was often only half the measured."}, "notes": ["The onsets share the error of HSE06's gap. In our tests on 150 semiconductors to which it gave 1 to 4 eV, HSE06 missed the measured gap by 0.3 eV on average, and was up to about 1 eV too narrow in ionic ones.", "Coordinates of k are in the reciprocal axes of the conventional cell.", "The remaining notes are on the crystal's structure and ground state.", "A real form can lie above another if it is made at high pressure or temperature. DFT can also misrank two forms, as r²SCAN puts rutile above anatase, and hcp Co above bcc.", "The gap in r²SCAN is typically 20 to 30% too narrow, by our tests."], "caution": "Some of these results are doubtful; see the notes after them.", "structure": {"cell": {"a": 3.798, "c": 5.334}, "sites": [["Ca", "2c", "1/3", "2/3", 0.25], ["H", "2a", 0, 0, 0], ["H", "2d", "1/3", "2/3", 0.75]], "relaxed_in": "r²SCAN", "starting_structure": "a calculated one from the Materials Project"}, "values": {"refractive_index_at_long_wavelengths": 2.1, "electronic_permittivity": 4.43, "refractive_index_at_589_nm": 2.21, "refractive_index_at_589_nm_by_polarisation": {"across c": 2.26, "along c": 2.11}, "birefringence_at_long_wavelengths": 0.108, "birefringence_at_589_nm": 0.146, "abbe_number": null, "onset_of_direct_absorption_at_1_per_μm_eV": 3.44, "onset_above_band_gap_eV": 1.94, "onset_of_direct_absorption_at_10_per_μm_eV": 3.53, "direct_absorption_at_589_nm_per_μm": 0, "efficiency_of_an_ideal_solar_cell_0.5_μm_thick_by_direct_absorption_percent": 0.5}, "ground_state": {"method": "r²SCAN", "program": "dft", "energy_above_hull_meV_per_atom": 61, "magnetic_order": "none"}, "notes_on_the_results": {"notes": ["Every transition is moved up by 0.62 eV, which makes the least direct gap 3.44 eV, as in HSE06. The band gap in HSE06 is 1.50 eV, and without phonons nothing is absorbed between the two.", "The transition across r²SCAN's least direct gap, at a point near k = (0, 0, 0.17), is allowed: its Kane energy 2|p|²/m is 10.34 eV, as a mean over polarisations (16 across c and 0.00 along c). That is summed over the 2 transitions within about 0.03 eV of the lowest.", "Some polarisation reaches 1 per μm at 3.44 eV, and at 4.13 eV all of them do, a spread of 0.70 eV. By axis, it is first reached at 3.44 eV across c and 4.13 eV along c.", "Up to 10 eV, the mean ε₂, smoothed by 0.1 eV, has peaks of 9.5 at 6.0 eV and 2.7 at 9.6 eV.", "The mean index rises by 0.0886 from 656 to 486 nm, for an Abbe number of 13.6, which doesn't count, since with phonons the crystal would absorb some of that light across its indirect gap.", "Sunlight (AM1.5G) offers 28.9 mA/cm² above the band gap of 1.50 eV, of which a film 500 nm thick on a mirror, with no reflection at its front, absorbs 0.5 by direct transitions. With only the radiative loss of a perfect absorber with that gap, a film's efficiency would be 0.5%. With so indirect a gap a real film also absorbs with a phonon's help, as silicon does, and could be far more efficient.", "The remaining notes are on the crystal's structure and ground state.", "The crystal lies 61 meV per atom above another structure of this formula, a measured one (COD 4103660) in space group Pnma."]}, "run_times": {"this_property": ["HSE06 single point with band energies (6 atoms, 245 k-points, bands at 2 k-points): 10 s on 16 vCPUs (AMD EPYC).", "r²SCAN single point with independent-particle optics (6 atoms, 384 k-points, 39 bands, k·p interpolation between the k-points): 16 s on 4 vCPUs (AMD EPYC).", "r²SCAN single point with independent-particle optics (6 atoms, 384 k-points, 1 k-point for the optics, 20 empty bands): 4 s on 4 vCPUs (AMD EPYC).", "Together these used 4.0 vCPU-minutes."]}}